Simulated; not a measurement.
{"material": "amorphous Al₅₈Y₃₀Hf₁₂ oxynitride with 24% N", "family": "amorphous high-κ oxides", "design": {"base": "Al", "second": "Hf", "second_percent": 12, "third": "Y", "third_percent": 30, "fourth": null, "fourth_percent": 0, "nitrogen": 24}, "nominal_atomic_percent": {"Al": 24.24, "Hf": 5.01, "N": 13.97, "O": 44.24, "Y": 12.54}, "method": "One cell of this glass, which learned potentials quenched from the melt and DFT then relaxed. One cell's values scatter about the glass's. Springs kept the hot anions from pairing. So fast a quench leaves more disorder than a real glass has, and the composition may really crystallise or unmix. VASP then calculated the cells in r²SCAN+rVV10 at one k-point, without spin. A cell counts as relaxed if no force is over 0.15 eV/Å. A learned potential proposes how the ions follow a strain or a field, and directions in which it slides are pinned. That can leave one cell's modulus a fifth too high. The moduli are Voigt's averages, an upper bound. Neighbours are counted within 1.32 times the cation's usual distance to its three nearest anions, and their means are over the cations. The mean bond length averages each kind of bond's median. The formation energy is from the elements' crystals and molecules, whose runs had their own cutoff and k-meshes, with no correction. The electrons' responses are plain r²SCAN's. The spectrum is of independent electrons on a finer mesh, with the empty bands raised by HSE06's shift. Tauc's line is fitted where α is 30,000 to 200,000 per cm, and no gap is given where it ends well below the cells' lowest transitions. The index is at 633 nm, from ε∞ in a finite field, with that spectrum's dispersion.", "check_against_measurements": {"summary": "Against measurements on dense films and bulk glasses of oxides and oxynitrides, this method's mean error, and its root-mean-square error in a change, were: density 1% low and 5% (45 cases); Young's modulus 18% low and 21% (29 cases); index 1% high and 3% (34 cases); dielectric constant κ 3% low and 37% (76 cases); Tauc gap 13% low and 23% (31 cases, and 1 with no value). Over amorphous materials of all sorts, they were 1% high and 2% for 50 bond lengths, and 1% high and 13% for 53 coordination numbers. No formation energy or thermal conductivity was compared.", "properties": {"density": {"bar": "met", "least_change_taken_as_resolved": "12%"}, "Young's modulus": {"bar": "missed, with an error in a change of 21% (23% among films), against a bar of 11% and 64% for predicting no change", "least_change_taken_as_resolved": "26%"}, "refractive index": {"bar": "missed, with an error in a change of 4.1% among films, against a bar of 3.5% and 19% for predicting no change", "least_change_taken_as_resolved": "7%"}, "dielectric constant κ": {"bar": "missed, with an error in a change of 37% (45% among films), against a bar of 15% and 90% for predicting no change", "least_change_taken_as_resolved": "57%"}, "Tauc gap": {"bar": "missed, with an error in a change of 23%, against a bar of 9% and 39% for predicting no change", "least_change_taken_as_resolved": "26%"}, "mean bond length": {"bar": "missed, with an error in a change of 2.7% among films, against a bar of 2% and 22% for predicting no change", "least_change_taken_as_resolved": "4%"}, "mean coordination number": {"bar": "missed, with an error in a change of 13% (15% among films), against a bar of 10% and 69% for predicting no change", "least_change_taken_as_resolved": "17%"}}}, "atoms_in_the_cell": {"Al": 24, "Hf": 5, "N": 14, "O": 43, "Y": 12}, "density_g_per_cm3": 4.83, "youngs_modulus_gpa": 150.166, "mean_coordination": 5.049, "mean_bond_length_angstrom": 2.048, "formation_energy_ev_per_atom": -2.96, "bulk_modulus_gpa": 105.777, "shear_modulus_gpa": 59.43, "failures": [], "structure_from_the_learned_potential": {"cubic_cell_side_angstrom": 10.652, "positions_angstrom": {"Al": [[8.78, 2.336, 2.509], [7.512, 7.654, 7.564], [9.504, 7.86, 2.676], [7.852, 6.413, 10.056], [4.599, 1.382, 8.646], [6.673, 1.726, 0.357], [2.546, 8.68, 6.071], [9.844, 8.85, 10.326], [0.989, 5.765, 6.527], [2.045, 9.429, 1.285], [5.731, 2.74, 5.969], [9.734, 6.291, 8.24], [7.94, 5.425, 6.336], [3.543, 9.061, 8.241], [0.005, 10.494, 3.458], [3.628, 1.462, 0.716], [9.916, 4.859, 4.338], [4.673, 6.353, 9.943], [5.82, 2.357, 3.124], [9.028, 3.56, 10.525], [9.986, 3.408, 7.588], [1.778, 7.36, 9.615], [7.245, 6.996, 4.366], [2.697, 5.963, 1.315]], "Hf": [[4.361, 7.969, 3.256], [5.559, 8.987, 10.28], [8.679, 1.477, 5.248], [3.254, 4.399, 4.092], [1.451, 7.094, 3.807]], "N": [[9.664, 3.049, 3.952], [3.637, 7.863, 9.637], [6.604, 1.753, 4.68], [7.084, 2.616, 1.855], [1.9, 9.7, 7.585], [6.27, 7.084, 10.542], [2.593, 7.701, 2.04], [4.167, 8.263, 6.733], [6.709, 7.049, 6.066], [3.523, 6.379, 4.427], [1.449, 0.26, 2.386], [9.857, 10.183, 9.045], [9.858, 5.02, 6.632], [7.801, 5.866, 8.294]], "O": [[9.437, 7.169, 9.875], [9.231, 7.708, 7.181], [1.072, 5.19, 4.749], [0.13, 8.731, 3.491], [8.074, 10.441, 6.374], [4.995, 3.928, 3.194], [10.093, 4.161, 9.25], [0.997, 8.736, 10.578], [5.218, 9.012, 1.598], [6.877, 10.635, 0.167], [4.749, 10.31, 8.66], [1.176, 7.525, 5.838], [2.263, 2.541, 0.416], [3.047, 10.518, 0.186], [9.031, 8.798, 1.257], [8.224, 5.518, 4.506], [8.697, 2.327, 7.08], [7.929, 4.879, 0.298], [5.404, 9.567, 4.067], [10.257, 6.287, 3.011], [9.854, 2.702, 1.12], [2.132, 4.711, 2.4], [6.018, 6.754, 3.132], [5.048, 2.013, 10.296], [3.041, 2.042, 8.521], [0.644, 2.268, 7.914], [4.719, 5.171, 8.643], [4.543, 1.372, 2.261], [8.964, 0.565, 3.04], [0.869, 6.626, 8.241], [2.335, 2.471, 4.166], [6.61, 4.236, 6.461], [8.112, 8.304, 3.64], [6.904, 9.008, 8.489], [5.884, 1.983, 7.63], [2.719, 9.011, 4.339], [4.191, 3.64, 5.803], [2.101, 4.528, 7.154], [1.809, 5.821, 10.488], [3.971, 0.763, 5.932], [4.299, 5.441, 0.778], [10.515, 0.351, 5.17], [7.805, 2.428, 9.791]], "Y": [[5.703, 9.921, 6.184], [6.209, 5.11, 1.77], [6.538, 3.98, 8.618], [1.29, 0.453, 9.248], [3.341, 0.431, 3.863], [10.35, 9.444, 6.801], [2.372, 2.312, 6.431], [7.975, 0.439, 8.514], [7.127, 9.871, 2.458], [4.686, 6.087, 6.491], [1.088, 2.652, 2.316], [1.879, 3.953, 9.276]]}}, "structure_relaxed_by_dft": {"cubic_cell_side_angstrom": 10.627, "positions_angstrom": {"Al": [[8.77, 2.335, 2.497], [7.499, 7.635, 7.551], [9.472, 7.854, 2.678], [7.823, 6.405, 10.036], [4.605, 1.369, 8.612], [6.667, 1.722, 0.348], [2.529, 8.67, 6.056], [9.814, 8.835, 10.305], [0.987, 5.759, 6.503], [2.052, 9.395, 1.267], [5.726, 2.714, 5.956], [9.709, 6.247, 8.232], [7.909, 5.416, 6.323], [3.514, 9.046, 8.222], [0.025, 10.479, 3.447], [3.633, 1.456, 0.701], [9.885, 4.853, 4.349], [4.642, 6.335, 9.938], [5.808, 2.353, 3.114], [9.016, 3.572, 10.49], [9.961, 3.411, 7.567], [1.768, 7.33, 9.599], [7.219, 6.989, 4.363], [2.684, 5.931, 1.318]], "Hf": [[4.342, 7.948, 3.262], [5.523, 8.974, 10.253], [8.666, 1.469, 5.22], [3.241, 4.369, 4.101], [1.44, 7.074, 3.796]], "N": [[9.64, 3.047, 3.944], [3.615, 7.846, 9.617], [6.596, 1.736, 4.661], [7.078, 2.597, 1.853], [1.89, 9.706, 7.557], [6.239, 7.067, 10.522], [2.582, 7.674, 2.034], [4.146, 8.24, 6.721], [6.674, 7.049, 6.06], [3.503, 6.359, 4.421], [1.457, 0.259, 2.347], [9.842, 10.175, 9.027], [9.828, 5.008, 6.598], [7.772, 5.847, 8.275]], "O": [[9.405, 7.159, 9.845], [9.212, 7.674, 7.168], [1.064, 5.176, 4.736], [0.13, 8.72, 3.482], [8.08, 10.407, 6.352], [4.983, 3.918, 3.193], [10.056, 4.204, 9.208], [0.992, 8.704, 10.551], [5.188, 9.0, 1.595], [6.853, 10.608, 0.159], [4.734, 10.276, 8.634], [1.169, 7.509, 5.827], [2.26, 2.524, 0.391], [3.062, 10.483, 0.168], [8.992, 8.783, 1.257], [8.188, 5.507, 4.498], [8.69, 2.321, 7.049], [7.919, 4.881, 0.313], [5.39, 9.55, 4.061], [10.213, 6.276, 3.012], [9.839, 2.703, 1.107], [2.122, 4.69, 2.404], [6.002, 6.745, 3.126], [5.047, 2.002, 10.259], [3.058, 2.048, 8.482], [0.647, 2.285, 7.918], [4.656, 5.133, 8.655], [4.535, 1.376, 2.244], [8.958, 0.568, 3.041], [0.871, 6.605, 8.218], [2.321, 2.446, 4.157], [6.581, 4.226, 6.452], [8.091, 8.303, 3.652], [6.887, 8.992, 8.465], [5.902, 1.952, 7.606], [2.707, 8.986, 4.328], [4.183, 3.597, 5.79], [2.119, 4.527, 7.101], [1.807, 5.793, 10.462], [3.968, 0.754, 5.923], [4.287, 5.42, 0.798], [10.537, 0.372, 5.157], [7.797, 2.436, 9.764]], "Y": [[5.704, 9.881, 6.189], [6.207, 5.101, 1.778], [6.499, 3.971, 8.609], [1.285, 0.47, 9.244], [3.354, 0.42, 3.855], [10.322, 9.418, 6.784], [2.349, 2.269, 6.408], [7.955, 0.445, 8.49], [7.093, 9.86, 2.461], [4.645, 6.065, 6.49], [1.096, 2.646, 2.297], [1.938, 3.95, 9.222]]}}, "run_times": ["melt and quench on the learned potential PET-MAD-S 1.6 (with VASP's single points, to correct its pressure), 6 runs (98 to 103 atoms): 7,004 to 12,800 s each on 4 vCPUs (AMD EPYC).", "r²SCAN+rVV10 relaxation in VASP, 6 runs (98 to 103 atoms): 377 to 837 s each on 16 vCPUs (AMD EPYC, Intel Xeon).", "r²SCAN response to a field in VASP, 4 runs (98 to 103 atoms): 1,336 to 2,513 s each on 16 vCPUs (AMD EPYC).", "r²SCAN+rVV10 force constants in VASP, 4 runs (98 to 103 atoms): 565 to 815 s each on 16 vCPUs (AMD EPYC).", "r²SCAN+rVV10 elastic constants in VASP, 6 runs (98 to 103 atoms): 701 to 1,099 s each on 16 vCPUs (AMD EPYC, Intel Xeon).", "HSE06 levels in VASP, 4 runs (98 to 103 atoms): 195 to 251 s each on 16 vCPUs (AMD EPYC).", "r²SCAN optical spectrum in VASP, 4 runs (98 to 103 atoms): 604 to 1,033 s each on 16 vCPUs (AMD EPYC, Intel Xeon)."]}